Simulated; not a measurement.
{"formula": "SiTeSe", "space_group": "C2/m", "property": "electric field gradients and quadrupole couplings", "method": {"name": "r²SCAN+rVV10", "program": "dft", "known_error": "In our tests on 74 crystals, 83 quadrupole couplings of various elements lay typically 10% from the measured ones, and within 25% four times in five, though small ones can be far off."}, "notes": ["The gradients are for atoms at rest. Vzz is the tensor's principal value of largest size.", "Spin–orbit coupling is left out, which can move the gradients at and beside Te. In our tests it moved some heavy elements' by next to nothing, and Bi's in Bi₂Se₃ by over half."], "caution": "Some of these results are doubtful; see the notes after them.", "values": {"sites": {"Si": {"Vzz_1e21_V_per_m2": -2.79, "asymmetry": 0.48}, "Te": {"Vzz_1e21_V_per_m2": -35.9, "asymmetry": 0.39}, "Se": {"Vzz_1e21_V_per_m2": -32.7, "asymmetry": 0.24, "Vzz_axis": "at 90° to its shortest bond (to Si)"}}}, "structure": {"cell": {"a": 15.074, "b": 3.353, "c": 7.93, "beta": 118.08}, "sites": [["Si", "4i", 0.0335, 0, 0.1666], ["Te", "4i", 0.1045, 0, 0.742], ["Se", "4i", 0.3527, 0, 0.7021]], "relaxed_in": "r²SCAN+rVV10", "starting_structure": "a calculated one from the Alexandria database"}, "ground_state": {"method": "r²SCAN+rVV10", "program": "dft", "energy_above_hull_meV_per_atom": 111, "magnetic_order": "none"}, "notes_on_the_results": {"notes": ["By Löwdin's projections, Se's p orbital along the axis of Vzz holds 1.79 electrons, and the two across it 1.31 each on average. These counts move charge from anions to cations, so they compare only between sites with like neighbours, and to about 0.03 electron. In our tests such counts followed large changes of a gradient, but not always those of about 10%.", "At Si and Te, a coarser mesh of k-points may change the gradient by up to a quarter, or by 0.04 × 10²¹ V/m² where it is small."]}, "run_times": {"this_property": ["r²SCAN+rVV10 single point with electric field gradients, 2 runs (6 atoms): 13 s (1,120 k-points) and 21 s (2,304 k-points) on 16 vCPUs (AMD EPYC).", "r²SCAN+rVV10 single point (6 atoms, 512 k-points): 6 s on 16 vCPUs (AMD EPYC).", "Together these used 11 vCPU-minutes."]}}